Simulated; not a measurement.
{"property": "capture of carriers at a defect's level", "host": "monoclinic HfO₂", "formula": "HfO2", "space_group": "P2_1/c", "defect": "Mg on a site of Hf next to an interstitial Cu", "symbol": "Mg_Hf–Cu_i", "level": "(0/-1)", "series": ["Capture at the levels of Mg_Hf–Cu_i in monoclinic HfO₂", "Capture at the (0/-1) level of Mg_Hf in monoclinic HfO₂, alone and with a neighbouring defect", "Capture at the (0/-1) level of Cu_i in monoclinic HfO₂, alone and with a neighbouring defect"], "method": "Every value is calculated by DFT, and not measured, in our plane-wave PAW DFT code. Each is under its method's name: the screened hybrid HSE06; DD-r²SCAN, which is r²SCAN with a share of 1/ε∞ = 0.22 of unscreened exact exchange; the middle-range hybrid HISS; or plain r²SCAN, whose gap is too narrow. The cell has 144 sites, on r²SCAN's lattice, with one mean-value k-point and smooth cutoffs centred on 510 eV (HSE06 and HISS) and 540 eV (DD-r²SCAN and r²SCAN). Each charge's start came from a search of many sites, shapes and spins in r²SCAN and HSE06, on an earlier build. HSE06 relaxed those starts. To find two states that a downhill path joins, one charge's structure is then given the other charge and relaxed. Each method relaxed both states at those spins, and followed each along the line through the minima, with closed shells kept unpolarised. Lower electronic states were searched for at both minima's structures, and not at the other points. The points take a looser SCF tolerance than the default, which moved a test's energy by under 0.2 meV. Where the carrier leaves its orbital on the defect, the difference of the two curves is extended as a straight line. Levels have Kumagai and Oba's correction (Phys. Rev. B 89, 195205), and count from that method's own band edges. The ions beyond the cell are added, as a second vibration that a point charge displaces, to the relaxation energies, Huang–Rhys factors, light, barriers and cross-sections. Cross-sections follow Alkauskas, Yan and Van de Walle (Phys. Rev. B 90, 075202), on each method's anharmonic curves. All take HSE06's electron–phonon coupling with the bands within 26 meV of the edge, uncorrected for the cell's charge, and a point charge's Sommerfeld factor at HSE06's harmonic mean mass. That analysis is by our own code. There is no spin–orbit coupling, dispersion term, vibrational entropy or narrowing of the gap by vibrations.", "lab_check": {"result": "This kind missed most of the marks that were set before it was compared with measurements. Only its levels passed. The figures are HSE06's, mostly for Si, Ge and GaN, and no gate oxide or silicon nitride was checked.", "levels": "Passed in HSE06 and DD-r²SCAN, and missed in the other two. 55 of 57 were found, and missed by 0.13 eV on average (10% of the gap), and by up to 0.67. DD-r²SCAN's missed by 0.13, HISS's by 0.18 and r²SCAN's by 0.28. Differences within a host missed by 0.14 eV, which is 90% of their mean size, though those over 0.2 eV had the right sign in 93% of pairs. The only three in oxides (Ga₂O₃ and ZnO) were all about 0.4 eV too shallow (34 to 71% of their depth). HSE06's gaps of GaN and AlN are 8% too narrow, and the other hybrids' 5 to 16% too wide. Oxides' gaps may be further off.", "relaxation_energies": "Missed. 20 were too large by 0.17 eV on average (53% of the measured mean), as an offset and not a factor, and the other hybrids' were larger still. In GaN about 0.07 eV of that comes from how the measured ones are defined. Changes within a host were good to 28%, and those over 0.1 eV had the right sign in 96% of pairs. Ten phonon energies were 37% too low, largely as they leave out the ions beyond the cell.", "light": "Missed. All 16 energies were too low, by 0.45 eV on average (17%; DD-r²SCAN's missed by 12% and HISS's by 11%) and by up to 1.3 in ZnO, though changes over 0.2 eV within a host all had the right sign. Ten widths in GaN were within 11% on average, but their order was unreliable.", "cross_sections": "Missed badly. 30 of 44 got a value. The 16 that release under three times their relaxation energy were off by a median factor of 10, and by up to 10⁵. The other 14 were off by a median factor of about 6,000, and by up to 10¹⁰ or more, nearly all too low, as were all 7 at attractive centres.", "barriers": "Missed. The cross-sections' own had a value for only 11, which missed by 0.02 eV on average, or as much as their size. Of the 16 classical barriers on the curves, 8 were under 0.1 eV, and the rest were 0.12 to 2.3 eV. So a high barrier or a small cross-section here doesn't show that the real capture is slow."}, "known_error": "A random sample, of 69 levels of 25 defects, was repeated in HSE06 in a cell about twice as large, at one k-point. In gaps over 2 eV the levels moved by 0.3% of the gap on average, the relaxation energies by 1.5% of their mean and the barriers by 5% of theirs. In narrower gaps those were 1.3%, 7% and 27%, the last mostly in a few cases. Cross-sections typically moved under twofold, but at worst by over 10⁵ (in Ge). By the later, fuller set of those repeats, about one in nine distances between the minima, and one in seven Huang–Rhys factors, moved by 10% or more. Searching 26 crossings in all coordinates changed their barriers by about 20% of their mean, and lowered 5 by over 0.1 eV. In a small cell, VASP's HSE06 repeated 172 sums of the two relaxation energies to 0.3% of their mean in the wider gaps, and to 0.5% in the narrower. In one more it ended in another electronic state, and was 55% higher. A barrier that rests on an extended curve is rough. Searching 61 defects again, with three times the random moves, found a lower state at 7 of their 183 stable charges (4%).", "definitions": "Q is the mass-weighted distance along the straight line from the higher charge's minimum (x = 0) to the lower's (x = 1). A charge's relaxation energy is its energy at the other's structure above its own minimum. Its phonon energy is from the cell's curvature along Q about that minimum, and its Huang–Rhys factor counts the phonons in its relaxation. A barrier on the curves is the least classical energy at which the two states meet, with the carrier at its band's edge. Tunnelling or a crossing off the line can make a real activation energy far lower, and a repulsive centre's field adds to it. Marcus's is (released − λ)²/4λ, for the mean relaxation energy λ, where the two are within twofold. A capture is inverted if it releases more than the final charge's relaxation energy. Light's energies are vertical ones, between the level and that band's edge. They're given where they lie in the gap and both charges keep the carrier on the defect, and don't show that it glows. A width is at half height, for a Gaussian. It takes one vibration along the line for all those in the cell, and so is narrower than they would give wherever soft and stiff ones both take part. A cross-section is for direct capture by many phonons alone, into one final structure, and is the coefficient over √(3kT/m), with the density-of-states mass. It leaves out capture through excited or hydrogen-like states, other vibrations, Auger capture and light, so a real one can be far larger. The carrier is taken to be in its band, though many oxides trap holes by themselves. A host's atom between the sites, with an empty site beside it, has sometimes just swung aside by about 1 Å, with its bonds whole. A small v is a vacancy.", "notes_with_values_in_HSE06_unless_they_name_another_method": ["In this host HSE06 traps a hole with no defect, about 0.11 eV from its band's edge. So a defect binds one only by as much as its level is deeper than that."], "band_gap_eV": {"HSE06": 5.72, "DD-r²SCAN": 6.58, "HISS": 6.58, "r²SCAN": 4.59}, "level_above_valence_band_eV": {"HSE06": 3.19, "DD-r²SCAN": 3.8, "HISS": 3.76, "r²SCAN": 2.44}, "distance_between_the_minima_u½Å": {"HSE06": 4.11, "DD-r²SCAN": 4.05, "HISS": 4.04, "r²SCAN": 4.18}, "longest_move_of_an_atom_Å": {"HSE06": 0.4, "DD-r²SCAN": 0.39, "HISS": 0.39, "r²SCAN": 0.41}, "part_of_each_relaxation_energy_from_ions_beyond_the_cell_eV": 0.28, "states": [{"charge": 0, "net_spin_μB": 1, "structure_in_HSE06": "One Cu lies between the sites, with 5 O at 1.90 to 2.41 Å, 1 Mg at 2.45 Å and 1 Hf at 2.65 Å. One Mg lies 0.39 Å from a 7-fold site of Hf, with 6 O at 2.01 to 2.32 Å and 1 Cu at 2.45 Å. Those two atoms are 2.45 Å apart.", "relaxation_energy_eV": {"HSE06": 1.5, "DD-r²SCAN": 1.55, "HISS": 1.62, "r²SCAN": 1.35}, "phonon_energy_meV": {"HSE06": 26, "DD-r²SCAN": 27, "HISS": 28, "r²SCAN": 24}, "Huang_Rhys_factor": {"HSE06": 50.0, "DD-r²SCAN": 50.0, "HISS": 51.0, "r²SCAN": 47.0}}, {"charge": -1, "net_spin_μB": 0, "structure_in_HSE06": "One Cu lies between the sites, with 5 O at 2.05 to 2.16 Å, 1 Mg at 2.39 Å and 1 Hf at 2.71 Å. One Mg lies 0.38 Å from a 7-fold site of Hf, with 6 O at 1.98 to 2.41 Å and 1 Cu at 2.39 Å. Those two atoms are 2.39 Å apart.", "relaxation_energy_eV": {"HSE06": 1.37, "DD-r²SCAN": 1.4, "HISS": 1.48, "r²SCAN": 1.2}, "phonon_energy_meV": {"HSE06": 24, "DD-r²SCAN": 24, "HISS": 25, "r²SCAN": 22}, "Huang_Rhys_factor": {"HSE06": 49.0, "DD-r²SCAN": 49.0, "HISS": 51.0, "r²SCAN": 44.0}}], "electron_capture": {"reaction": "Mg_Hf–Cu_i(0) + e⁻ → Mg_Hf–Cu_i(-1)", "centre": "neutral", "energy_released_eV": {"HSE06": 2.53, "DD-r²SCAN": 2.78, "HISS": 2.81, "r²SCAN": 2.15}, "Marcus's_barrier_eV": {"HSE06": 0.21, "DD-r²SCAN": 0.29, "HISS": 0.26, "r²SCAN": 0.15}, "emitted_light_eV": {"HSE06": 1.17, "DD-r²SCAN": 1.38, "HISS": 1.34, "r²SCAN": 0.95}, "its_width_at_0_K_eV": {"HSE06": 0.5, "DD-r²SCAN": 0.51, "HISS": 0.52, "r²SCAN": 0.46}, "absorbed_light_that_frees_the_carrier_eV": {"HSE06": 4.04, "DD-r²SCAN": 4.32, "HISS": 4.43, "r²SCAN": 3.5}, "doubts_on_the_cross_section": "With the coupling at Mg_Hf–Cu_i(0) instead, HSE06 gives 4.8e-23 cm².", "direct_multiphonon_cross_section_at_300_K_cm²": {"HSE06": 3.3e-19, "DD-r²SCAN": 1.8e-20, "HISS": 6.5e-20, "r²SCAN": 2.2e-18}, "its_range_among_the_hybrids_in_decades": 1.3, "in_HSE06": {"coupling_eV_per_u½Å": 0.0059, "coupling_taken_at": "Mg_Hf–Cu_i(-1)", "Sommerfeld_factor_at_300_K": 1.0, "coefficient_at_300_K_cm³_per_s": 3.1e-12, "cross_section_cm²": {"150 K": 8.5e-20, "450 K": 1.2e-18}, "its_activation_energy_near_300_K_eV": 0.07}}, "hole_capture": {"reaction": "Mg_Hf–Cu_i(-1) + h⁺ → Mg_Hf–Cu_i(0)", "centre": "attractive", "energy_released_eV": {"HSE06": 3.19, "DD-r²SCAN": 3.8, "HISS": 3.76, "r²SCAN": 2.44}, "barrier_rests_on_an_extended_curve_in": "HSE06, DD-r²SCAN, HISS and r²SCAN", "Marcus's_barrier_eV": {"HSE06": 0.53, "DD-r²SCAN": 0.92, "HISS": 0.79, "r²SCAN": 0.26}, "emitted_light_eV": {"HSE06": 1.68, "DD-r²SCAN": 2.26, "HISS": 2.14, "r²SCAN": 1.09}, "its_width_at_0_K_eV": {"HSE06": 0.53, "DD-r²SCAN": 0.54, "HISS": 0.55, "r²SCAN": 0.49}, "absorbed_light_that_frees_the_carrier_eV": {"HSE06": 4.55, "DD-r²SCAN": 5.2, "HISS": 5.24, "r²SCAN": 3.64}, "doubts_on_the_cross_section": "An attractive centre often captures much faster through its hydrogen-like states.", "direct_multiphonon_cross_section_at_300_K_cm²": {"HSE06": 8.6e-21, "DD-r²SCAN": "under 1e-24", "HISS": 1.2e-23, "r²SCAN": 9.7e-18}, "in_HSE06": {"coupling_eV_per_u½Å": 0.0036, "coupling_taken_at": "Mg_Hf–Cu_i(0)", "Sommerfeld_factor_at_300_K": 15.0, "coefficient_at_300_K_cm³_per_s": 5.7e-14, "cross_section_cm²": {"150 K": 6.9e-22, "450 K": 8.5e-20}, "its_activation_energy_near_300_K_eV": 0.13}}, "agreement_between_methods": {"the_level_lies": {"in the gap's upper half": "HSE06, DD-r²SCAN, HISS and r²SCAN"}, "the_lower_barrier_on_the_curves_is": {"the electron's": "HSE06, DD-r²SCAN and HISS", "neither, within 0.05 eV or both too high": "r²SCAN"}, "the_electron's_capture_is": {"inverted": "HSE06, DD-r²SCAN, HISS and r²SCAN"}, "the_hole's_capture_is": {"inverted": "HSE06, DD-r²SCAN, HISS and r²SCAN"}, "range_of_λ_among_the_hybrids_as_percent_of_its_mean": 8}, "atoms_in_HSE06": {"orbital_that_takes_the_carrier": "By Löwdin's projections at x = 0.5 and one k-point, which can make like atoms differ, it has 63% on Cu1 (mostly d), 8% on O1 (mostly p), 8% on O4 (mostly p), 7% on O2 (mostly p) and 7% on O3 (mostly p), and 1% on the half of the atoms that is furthest from the defect.", "bonds_and_near_distances_that_change_most_Å_from_0_to_-1": ["O8–Cu1 2.412 → 2.072", "O2–Cu1 1.909 → 2.163", "O1–Cu1 1.897 → 2.124", "O4–Cu1 1.951 → 2.096", "O3–Cu1 1.933 → 2.052", "O8–Mg1 2.318 → 2.411"], "columns": "atom | place at x = 0, in Å from the defect's middle | move to x = 1, in Å | moments at x = 0 and 1, in μB | Bader charges likewise", "nearest_atoms": ["Mg1 | 0.81 -0.11 -0.92 | -0.10 -0.03 -0.02 | 0.00 0.00 | 1.76 1.75", "Cu1 | -0.81 0.11 0.92 | 0.32 0.17 0.17 | 0.67 0.00 | 1.11 0.64", "O1 | -0.49 -1.60 0.16 | 0.00 -0.03 0.00 | 0.08 0.00 | -1.34 -1.38", "O2 | -1.07 0.91 -0.79 | -0.01 0.05 -0.08 | 0.08 0.00 | -1.36 -1.39", "O3 | -1.49 1.71 1.76 | -0.08 0.13 0.09 | 0.07 0.00 | -1.34 -1.36", "O4 | -0.96 -0.74 2.67 | -0.04 -0.09 0.12 | 0.07 0.00 | -1.34 -1.36", "O5 | -0.09 -0.82 -2.57 | -0.03 -0.02 -0.03 | 0.00 0.00 | -1.40 -1.41", "O6 | 2.29 -1.30 -1.61 | -0.03 0.00 0.00 | 0.00 0.00 | -1.46 -1.46", "O7 | 1.80 1.43 -1.81 | -0.02 -0.01 0.01 | 0.00 0.00 | -1.44 -1.44", "O8 | 1.30 1.28 0.87 | 0.01 0.02 0.03 | 0.00 0.00 | -1.43 -1.41", "O9 | 1.88 -1.30 1.17 | 0.03 -0.01 0.01 | 0.00 0.00 | -1.40 -1.39", "Hf1 | -2.86 0.28 2.59 | 0.09 -0.01 -0.05 | 0.00 0.00 | 2.73 2.73"]}, "curves_in_HSE06": {"columns": "x | Q in u½Å | the cell's energy in eV above its own minimum, of Mg_Hf–Cu_i(0) | of Mg_Hf–Cu_i(-1). Brackets mark a point that the curve leaves out, as one charge's electrons are changing their state there or before it, and a dash one that wasn't obtained.", "points": ["-1.30 | -5.35 | 2.588 | 5.369", "-0.96 | -3.95 | 1.400 | 3.961", "-0.64 | -2.62 | 0.609 | 2.815", "-0.32 | -1.33 | 0.153 | 1.868", "0.00 | 0.00 | 0.000 | 1.081", "0.25 | 1.03 | 0.085 | 0.615", "0.50 | 2.05 | 0.328 | 0.276", "0.75 | 3.08 | 0.711 | 0.070", "1.00 | 4.11 | 1.220 | 0.000", "1.36 | 5.57 | 2.132 | 0.149", "1.71 | 7.02 | (3.147) | 0.620", "2.04 | 8.40 | – | 1.432", "2.37 | 9.73 | – | 2.646"]}, "host_crystal": {"primitive_cell_Å": ["5.1136 0.0000 -0.0068", "0.0000 5.1816 0.0000", "-0.8647 0.0000 5.2237"], "supercell_matrix": [[-1, 2, -1], [1, 2, 1], [2, -1, -1]], "nearest_image_Å": 12.4, "means_over_directions_in_r²SCAN": {"optical_permittivity": 4.55, "static_permittivity": 17.6, "mean_longitudinal_optical_phonon_meV": 83}, "masses_of_one_band_and_valley_in_HSE06": {"electron": {"density_of_states": 1.6, "harmonic_mean": 1.3}, "hole": {"density_of_states": 3.1, "harmonic_mean": 2.7}}}, "run_times": ["HSE06 relaxation and search for lower electronic states in our DFT code, 3 runs (145 atoms): 31 to 38 s each on one H100.", "HSE06 in our DFT code: both charges' relaxations, the points of both curves, and the searches for lower electronic states (145 atoms): 278 s on one H100.", "HSE06 relaxation of the perfect supercell, and band edges in the primitive cell, in our DFT code (144 atoms): 19 s on one H200.", "HSE06 electron–phonon couplings with the band edges in our DFT code (145 atoms): 166 s on one H100.", "DD-r²SCAN in our DFT code: both charges' relaxations, the points of both curves, and the searches for lower electronic states (145 atoms): 286 s on one H100.", "DD-r²SCAN relaxation of the perfect supercell, and band edges in the primitive cell, in our DFT code (144 atoms): 17 s on one H200.", "HISS in our DFT code: both charges' relaxations, the points of both curves, and the searches for lower electronic states (145 atoms): 338 s on one H100.", "HISS relaxation of the perfect supercell, and band edges in the primitive cell, in our DFT code (144 atoms): 49 s on one H200.", "r²SCAN in our DFT code: both charges' relaxations, the points of both curves, and the searches for lower electronic states (145 atoms): 1,427 s on 32 vCPUs (AMD EPYC 9755).", "r²SCAN relaxation of the perfect supercell, and band edges in the primitive cell, in our DFT code (144 atoms): 20 s on 32 vCPUs (AMD EPYC)."]}